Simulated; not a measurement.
{"formula": "C14H8Cl2N4", "space_group": "P2_1/c", "property": "orbital make-up of the electronic states", "method": {"name": "r²SCAN+rVV10, with Löwdin's projections of the states", "program": "our DFT code", "known_error": "In our tests on 61 crystals, our DFT code and VASP agreed within 0.05 eV on a centre and 1 point on a share nine times in ten, but another choice of orbitals often changes a share by 10 to 60% of itself, and typically moves a centre by 0.1 eV, or by 0.3 for an early metal's d and 0.7 for a metal's p."}, "notes": ["Our DFT code projects the states on free atoms' orbitals, made orthogonal by Löwdin's method, and our own script averages over energy, so counts and shares are approximate.", "A shell's centre is the mean energy of the middle 80% of its filled states, over all its element's atoms, and its marks are the means around their 10% and 90% points. Its count includes its share of the bonds, so a formally empty shell has one too.", "What a shell has below the lowest energy that is counted, as in the 2s bands of N, O and F, is left out, so its count can be short.", "Energies are from the valence-band top, and states are counted down to −12 eV. A shell may have gaps between its marks, so its centre is a mean and needn't be a level. Weight in a distant band can pull a mark far out, and the centre too.", "The shares of the highest filled and the lowest empty state are means over any states that are degenerate with them. Those within 0.3 eV can differ, since a flatter band nearby can outweigh that state.", "The rest of the states lies in shells that aren't named, such as most elements' outer s, or in no orbital, as between the atoms."], "caution": "The crystal's structure or ground state is in some doubt; see the notes after the results.", "values": {"filled_shells": {"C 2p": {"electrons_per_atom": 2.7, "centre_eV": -4.89, "lower_mark_eV": -9.5, "upper_mark_eV": -1.0}, "H 1s": {"electrons_per_atom": 0.7, "centre_eV": -5.7, "lower_mark_eV": -9.7, "upper_mark_eV": -3.2}, "N 2p": {"electrons_per_atom": 3.1, "centre_eV": -4.45, "lower_mark_eV": -9.4, "upper_mark_eV": -0.7}, "Cl 3p": {"electrons_per_atom": 5.0, "centre_eV": -3.29, "lower_mark_eV": -6.6, "upper_mark_eV": -1.4}}, "shares_within_0.3_eV_of_the_valence_band_top_percent": {"N 2p": 69, "C 2p": 12, "Cl 3p": 3, "the rest": 16}, "shares_within_0.3_eV_of_the_conduction_band_bottom_percent": {"N 2p": 96, "Cl 3p": 1, "C 2p": 1, "the rest": 3}, "shares_of_the_highest_filled_state_percent": {"N 2p": 65, "C 2p": 14, "Cl 3p": 5, "the rest": 16}, "shares_of_the_lowest_empty_state_percent": {"N 2p": 96, "Cl 3p": 1, "the rest": 3}}, "structure": {"cell": {"a": 3.673, "b": 13.864, "c": 12.055, "beta": 99.55}, "sites": [["C", "4e", 0.0336, 0.1952, 0.1003], ["C", "4e", 0.0426, 0.2394, 0.2042], ["C", "4e", 0.1649, 0.1019, 0.0937], ["C", "4e", 0.1769, 0.1889, 0.3015], ["C", "4e", 0.2906, 0.051, 0.1917], ["C", "4e", 0.295, 0.0931, 0.2975], ["C", "4e", 0.4095, 0.0423, 0.4043], ["H", "4e", 0.0573, 0.6875, 0.7918], ["H", "4e", 0.0778, 0.7342, 0.4757], ["H", "4e", 0.1723, 0.0685, 0.0131], ["H", "4e", 0.1841, 0.2219, 0.3833], ["N", "4e", 0.2857, 0.5479, 0.9152], ["N", "4e", 0.3783, 0.5911, 0.0126], ["Cl", "4e", 0.4597, 0.9354, 0.1787]], "relaxed_in": "r²SCAN+rVV10", "starting_structure": "a measured one from the Crystallography Open Database"}, "ground_state": {"method": "r²SCAN+rVV10", "program": "our DFT code", "energy_above_hull_meV_per_atom": 416, "magnetic_order": "none"}, "notes_on_the_results": {"notes": ["The remaining notes are on the crystal's structure and ground state.", "Its volume ends 6% smaller than in the measured structure from which it began. The calculation leaves out thermal and zero-point expansion.", "In our tests on crystals of molecules, so narrow a gap in r²SCAN+rVV10 was typically 25 to 40% narrower than HSE06's, which may itself be too narrow."]}, "run_times": {"this_property": ["Our DFT code, r²SCAN+rVV10 single point with density of states (56 atoms, 63 k-points, 300-point k-mesh for the density of states): 88 s on 16 vCPUs (AMD EPYC)."]}}